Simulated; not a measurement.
{"formula": "Ni2IrAu", "space_group": "P4/mmm", "property": "electric field gradients and quadrupole couplings", "method": {"name": "r²SCAN", "program": "our DFT code", "known_error": "These runs use our DFT code's usual PAW data, as the ground state did."}, "notes": ["The gradients are for atoms at rest. Vzz is the tensor's principal value of largest size. A coupling is the size of eQVzz/h, for the isotope's tabulated quadrupole moment Q (Stone, IAEA, INDC(NDS)-0833, 2021).", "Spin–orbit coupling is left out, which can move the gradients at and beside Ir and Au. In our tests it moved some heavy elements' by next to nothing, and Bi's in Bi₂Se₃ by over half.", "The gradients are those of the magnetic state, whose order, uneven filling of the orbitals or slight distortion can give a site a gradient or an asymmetry that the structure's symmetry forbids. Where it makes a site's atoms differ, the largest is given. An NQR line leaves out the hyperfine field of that order, which would split it.", "The remaining notes are on the crystal's structure and ground state.", "r²SCAN can give a metal moments that are too large, or that the real one lacks, and can choose the wrong order."], "caution": "Some of these results are doubtful; see the notes after them.", "structure": {"cell": {"a": 2.71, "c": 7.242}, "sites": [["Ni", "2g", 0, 0, 0.2345], ["Ir", "1c", 0.5, 0.5, 0], ["Au", "1d", 0.5, 0.5, 0.5]], "relaxed_in": "r²SCAN", "starting_structure": "a calculated one from the Alexandria database"}, "values": {"sites": {"Ni": {"Vzz_1e21_V_per_m2": -0.78, "asymmetry": 0.0, "isotope": "61Ni", "quadrupole_coupling_size_MHz": 3.07, "highest_NQR_line_MHz": 1.53}, "Ir": {"Vzz_1e21_V_per_m2": 1.92, "asymmetry": 0.0, "isotope": "191Ir", "quadrupole_coupling_size_MHz": 37.8, "highest_NQR_line_MHz": 18.9}, "Au": {"Vzz_1e21_V_per_m2": 8.89, "asymmetry": 0.0, "Vzz_axis": "along c", "isotope": "197Au", "quadrupole_coupling_size_MHz": 118, "highest_NQR_line_MHz": 58.8}}}, "ground_state": {"method": "r²SCAN", "program": "our DFT code", "energy_above_hull_meV_per_atom": 88, "magnetic_order": "antiferromagnetic", "kind_of_order_is_decided_in_this_method": false}, "notes_on_the_results": {"notes": ["By Löwdin's projections in our DFT code, Au's d orbitals hold 9.71 electrons, and dxy + dx²−y² − (dxz + dyz)/2 − dz² is 0.00, with z along the axis of Vzz. These counts move charge from anions to cations, so they compare only between sites with like neighbours, and to about 0.03 electron. A positive imbalance makes Vzz more positive, but uneven p orbitals, which aren't counted, often outweigh it.", "The gradient at Au is less sure than the known error says. Those of linear gold(I) were 11 to 38% too small, and those of square-planar gold(III) up to 1.9 mm/s off, most of all where the measured one is near zero.", "The gradient at Ir is less sure than the known error says.", "The gradient at Ni is less sure than the known error says. In our repeats of gradients over 0.3 × 10²¹ V/m² that passed our other checks, our DFT code's and VASP's sizes differed by over a quarter at 17 of 48 sites of Ni, against 4% of the sites of most other elements.", "At Ni and Ir, a coarser mesh of k-points may change the gradient by up to a quarter, or by 0.04 × 10²¹ V/m² where it is small.", "The remaining notes are on the crystal's structure and ground state.", "The magnetic order is undecided, since the lowest states are too close to rank with confidence."]}, "run_times": {"this_property": ["Our DFT code, r²SCAN single point with electric field gradients (8 atoms, 3,528 k-points, spin-polarised): 56 s on 16 vCPUs (Intel Xeon).", "Our DFT code, r²SCAN single point with electric field gradients on a coarser k-mesh as a check (8 atoms, 1,734 k-points, spin-polarised): 3.9 min on 4 vCPUs (Intel Xeon).", "Our DFT code, r²SCAN single point (8 atoms, 1,944 k-points, spin-polarised): 31 s on 16 vCPUs (AMD EPYC).", "Together these used 39 vCPU-minutes."]}}